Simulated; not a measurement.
{"material": "amorphous SiO₂/largely crystalline HfO₂ with an oxide layer of 75% V and 25% Be", "family": "dipole layers between amorphous silica and largely crystalline hafnia", "design": {"dopant": "Be", "codopant": "V", "share": 75}, "added_cations_1e14_per_cm2": {"Be": 1.81, "V": 5.44}, "method": "Learned potentials made this structure. NEP89 quenched the two films, and PET-MAD relaxed them, and then, with every mass set to 25 u, melted the middle of the stack at 5000 K, held it at 3200 K for 4.5 ps, cooled it to 1400 K in 9 ps and then to 100 K, and relaxed it. r²SCAN at 500 eV (PAW, Γ point, dipole correction) then relaxed it for up to 12 steps, towards 0.12 eV/Å. Atoms tagged 0 stayed where the potentials put them, and those tagged 2 moved as one body. The undoped stacks' and crystalline oxides' values were calculated beforehand in the DFT code, with the same PAW files. A threshold shift is the vacuum step of a blank, which is the same stack with a layer of HfO₂, less this stack's.", "check_against_measurements": "This method missed its check: for six elements, differences between mean shifts were 0.32 V off, where 0.25 was allowed and predicting no change gives 0.44. That supports a large change's direction, and not its size. The other quantities are unchecked. No measured shift was compared for Be. No measured shift was compared for V.", "limits": "There is no silicon channel, gate metal or fixed charge, and the layer was put at the interface by hand. The potentials have no explicit long-range electrostatics. PET-MAD's energies favour large dipoles more than r²SCAN's do, so it probably exaggerates differences between layers. The slab's free faces can set its gap. The melt's height is fixed by an assumed volume for each oxide, which the added thickness mostly repeats.", "note": "This is one small glass. Its step scatters from glass to glass by 0.6 to 1.2 V, depending on the layer, so only the mean of many is a prediction. A state's shares are as the DFT code divides it among the atoms, and another division would give other shares.", "zero_of_the_shifts": "The blank only adds HfO₂ to HfO₂, which should shift nothing, yet its vacuum step lies 0.26 ± 0.05 V from that of the stack with no layer, for an unknown cause. So the zero of these shifts is unsure by about that much, and those from the blank were mostly more negative than the measured ones.", "threshold_shift_of_all_cells_V": {"mean": 0.0, "standard_error": 0.072, "cells": 127, "mean_from_the_stack_with_no_layer": 0.265}, "r2SCAN": {"vacuum_step_hafnia_less_silica_eV": 0.709, "slab_gap_eV": 0.284, "highest_filled_state_shares": {"Si": 0.0, "O": 0.96, "Hf": 0.04, "V": 0.0, "Be": 0.0}, "lowest_empty_state_shares": {"Si": 0.02, "O": 0.25, "Hf": 0.0, "V": 0.73, "Be": 0.0}, "threshold_shift_V": -2.082, "largest_force_left_eV_per_angstrom": 0.077, "dopants": {"Be": {"effective_coordination_number": 3.01, "oxygen_bond_angstrom": 1.609, "share_of_its_oxygens_on_Si": 0.5, "share_of_its_oxygens_on_Hf": 0.17}, "V": {"effective_coordination_number": 3.67, "oxygen_bond_angstrom": 1.712, "share_of_its_oxygens_on_Si": 0.26, "share_of_its_oxygens_on_Hf": 0.52}}, "Si_O_Si_bridges": 42, "oxygens_on_one_Si": 12, "O_O_bonds": 0}, "structure_from_the_learned_potentials": {"cell_angstrom": [10.5, 10.5, 29.0], "elements": "Si Si Si O Si O Si O O O O Si Si Si Si O O Si O Si Si O O Si O Si O O Si O O Si O Si O Si Si O Si Si Si O O O O O O O O Si O O O O Si O O O O O O O O O O O O O O O O O O Hf Hf O O O O O O O O O Hf O O O O O O O O Hf O O O Hf O Hf O O Hf O Hf Hf Hf O O O Hf O O Hf Hf O O Hf O O Hf Hf O O O Hf Hf O O Hf Hf O Hf O O O O Hf Hf O O Hf O O V O V O O O O O V O O O O O O O Be O O O Be V V O V", "tags": "1011110001110111010111011010011010000100011100000101010010010000010101112111121121112221222121112212112211222222221122221121211112112121121212211111111111111111111111111", "positions_angstrom": [[3.038, 6.866, 11.195], [4.583, 10.281, 6.069], [5.925, 6.63, 11.232], [6.35, 1.911, 14.037], [8.284, 2.203, 17.975], [8.417, 4.112, 10.052], [7.96, 3.932, 8.455], [3.571, 0.845, 5.311], [2.392, 4.998, 7.573], [0.08, 5.795, 17.323], [5.831, 6.775, 9.634], [7.818, 8.696, 11.251], [2.43, 1.911, 5.828], [0.01, 1.51, 12.795], [5.074, 2.253, 10.568], [2.971, 0.64, 9.787], [4.439, 0.126, 7.672], [0.465, 6.268, 12.662], [9.932, 1.533, 7.327], [8.346, 4.711, 11.597], [7.936, 1.11, 10.899], [4.446, 6.429, 11.866], [4.771, 2.489, 8.85], [0.025, 9.126, 11.893], [6.907, 5.46, 11.652], [3.667, 1.329, 8.474], [3.145, 6.494, 9.638], [2.744, 3.464, 5.4], [8.448, 7.494, 6.626], [1.113, 3.542, 15.902], [0.618, 0.092, 12.247], [3.612, 7.319, 6.356], [1.833, 5.972, 11.808], [7.721, 10.218, 5.887], [0.664, 5.128, 5.707], [2.115, 6.365, 8.404], [6.062, 6.389, 8.094], [8.243, 3.727, 12.843], [2.249, 4.91, 5.948], [8.604, 1.15, 8.181], [9.87, 1.815, 5.724], [6.7, 2.201, 10.767], [0.216, 8.837, 10.277], [8.523, 7.638, 10.204], [9.361, 3.34, 5.386], [0.924, 1.578, 5.259], [7.606, 2.42, 7.996], [9.434, 7.773, 7.904], [8.337, 8.736, 5.585], [9.981, 7.652, 9.393], [4.711, 6.505, 7.234], [4.061, 3.322, 11.289], [7.852, 10.403, 7.5], [4.335, 1.297, 16.346], [9.651, 4.77, 6.13], [9.295, 4.494, 7.702], [0.642, 6.513, 9.156], [6.132, 10.405, 5.542], [3.072, 6.178, 5.3], [9.662, 5.69, 11.875], [4.128, 8.732, 5.77], [7.008, 7.414, 7.32], [8.808, 6.131, 5.795], [6.715, 4.896, 8.084], [2.352, 7.602, 7.366], [8.952, 9.123, 12.307], [8.712, 0.802, 5.144], [2.921, 8.525, 11.422], [2.51, 1.845, 7.455], [9.036, 1.104, 9.72], [7.267, 10.152, 10.759], [8.823, 1.442, 12.244], [8.654, 1.619, 23.783], [0.443, 6.803, 19.219], [6.318, 7.582, 16.901], [1.427, 8.396, 18.134], [1.598, 0.185, 15.475], [8.624, 3.37, 21.828], [4.87, 9.314, 9.864], [7.948, 6.752, 16.279], [0.97, 8.605, 23.856], [3.251, 9.022, 16.491], [9.363, 3.349, 18.512], [8.749, 6.311, 19.178], [4.778, 5.107, 22.312], [8.658, 8.612, 23.792], [8.621, 10.359, 21.836], [1.432, 1.922, 18.019], [5.898, 3.361, 22.016], [3.408, 1.612, 23.794], [8.627, 6.87, 21.827], [2.718, 3.602, 19.276], [0.654, 6.864, 22.027], [3.98, 5.188, 18.637], [5.437, 4.389, 15.09], [4.891, 8.646, 20.241], [3.41, 8.603, 23.783], [7.368, 6.861, 23.409], [5.204, 5.403, 20.175], [10.034, 5.116, 22.314], [0.046, 10.246, 17.392], [4.966, 6.952, 15.159], [7.363, 3.365, 23.409], [3.375, 6.841, 21.834], [6.885, 6.742, 19.913], [0.6, 10.271, 19.336], [10.034, 8.61, 22.325], [3.369, 10.364, 21.838], [3.37, 3.352, 21.829], [3.408, 5.098, 23.789], [10.035, 1.613, 22.321], [0.967, 1.614, 23.851], [0.965, 5.113, 23.846], [7.366, 10.363, 23.417], [3.448, 8.528, 18.742], [7.506, 1.149, 18.912], [0.646, 3.363, 22.03], [2.119, 10.359, 23.426], [6.219, 8.608, 23.84], [0.648, 10.36, 22.043], [8.385, 5.236, 17.485], [5.753, 2.747, 16.047], [6.213, 5.112, 23.838], [6.945, 8.411, 18.766], [8.655, 5.12, 23.779], [0.714, 3.235, 19.583], [3.555, 1.761, 18.513], [3.286, 5.336, 16.419], [4.836, 1.447, 20.067], [2.118, 6.855, 23.419], [6.076, 10.361, 19.635], [7.25, 3.296, 17.242], [4.778, 1.612, 22.318], [10.368, 8.563, 20.142], [6.216, 1.618, 23.842], [10.45, 1.492, 20.205], [2.54, 10.435, 19.256], [4.786, 8.607, 22.316], [0.346, 1.564, 16.232], [5.893, 10.362, 22.032], [9.192, 4.411, 15.65], [2.118, 3.359, 23.417], [5.9, 6.857, 22.018], [6.526, 5.756, 18.134], [4.136, 5.512, 15.028], [6.517, 7.998, 11.874], [4.51, 10.079, 15.829], [1.177, 2.648, 12.37], [3.135, 4.662, 13.64], [4.765, 0.888, 11.609], [4.628, 3.352, 17.654], [0.565, 7.882, 12.751], [1.293, 9.238, 16.417], [3.649, 2.13, 13.591], [4.561, 7.14, 17.874], [2.491, 6.497, 19.234], [0.257, 5.062, 20.197], [10.195, 1.698, 14.318], [6.059, 9.42, 16.013], [4.475, 10.323, 14.163], [5.024, 1.144, 13.414], [0.573, 8.176, 15.509], [0.607, 5.676, 14.158], [4.794, 10.194, 18.165], [7.664, 2.444, 13.319], [3.823, 9.948, 10.818], [0.238, 4.949, 15.734], [8.919, 1.505, 16.687], [2.891, 3.255, 12.7]]}, "structure_after_r2SCAN": {"cell_angstrom": [10.5, 10.5, 29.0], "elements": "Si Si Si O Si O Si O O O O Si Si Si Si O O Si O Si Si O O Si O Si O O Si O O Si O Si O Si Si O Si Si Si O O O O O O O O Si O O O O Si O O O O O O O O O O O O O O O O O O Hf Hf O O O O O O O O O Hf O O O O O O O O Hf O O O Hf O Hf O O Hf O Hf Hf Hf O O O Hf O O Hf Hf O O Hf O O Hf Hf O O O Hf Hf O O Hf Hf O Hf O O O O Hf Hf O O Hf O O V O V O O O O O V O O O O O O O Be O O O Be V V O V", "tags": "1011110001110111010111011010011010000100011100000101010010010000010101112111121121112221222121112212112211222222221122221121211112112121121212211111111111111111111111111", "positions_angstrom": [[3.067, 6.811, 11.178], [4.583, 10.281, 6.069], [5.952, 6.557, 11.237], [6.481, 1.634, 13.853], [8.468, 1.758, 17.757], [8.418, 4.061, 10.03], [7.96, 3.932, 8.455], [3.571, 0.845, 5.311], [2.392, 4.998, 7.573], [0.33, 5.334, 17.135], [5.849, 6.749, 9.639], [7.85, 8.598, 11.251], [2.43, 1.911, 5.828], [0.109, 1.362, 12.692], [5.15, 2.165, 10.535], [2.969, 0.59, 9.762], [4.439, 0.126, 7.672], [0.509, 6.116, 12.615], [9.932, 1.533, 7.327], [8.36, 4.621, 11.588], [7.984, 0.992, 10.867], [4.467, 6.353, 11.845], [4.771, 2.489, 8.85], [0.062, 8.987, 11.879], [6.922, 5.373, 11.641], [3.667, 1.329, 8.474], [3.168, 6.512, 9.604], [2.744, 3.464, 5.4], [8.448, 7.494, 6.626], [1.394, 3.135, 15.668], [0.702, -0.059, 12.159], [3.612, 7.319, 6.356], [1.858, 5.894, 11.714], [7.721, 10.218, 5.887], [0.664, 5.128, 5.707], [2.115, 6.365, 8.404], [6.062, 6.389, 8.094], [8.267, 3.588, 12.781], [2.249, 4.91, 5.948], [8.604, 1.15, 8.181], [9.87, 1.815, 5.724], [6.768, 2.094, 10.712], [0.234, 8.732, 10.256], [8.539, 7.526, 10.206], [9.361, 3.34, 5.386], [0.924, 1.578, 5.259], [7.606, 2.42, 7.996], [9.434, 7.773, 7.904], [8.337, 8.736, 5.585], [9.98, 7.572, 9.383], [4.711, 6.505, 7.234], [4.148, 3.213, 11.267], [7.852, 10.403, 7.5], [4.551, 0.894, 16.196], [9.651, 4.77, 6.13], [9.295, 4.494, 7.702], [0.631, 6.438, 9.111], [6.132, 10.405, 5.542], [3.072, 6.178, 5.3], [9.685, 5.581, 11.833], [4.128, 8.732, 5.77], [7.008, 7.414, 7.32], [8.808, 6.131, 5.795], [6.715, 4.896, 8.084], [2.352, 7.602, 7.366], [8.99, 9.035, 12.288], [8.712, 0.802, 5.144], [2.94, 8.463, 11.426], [2.51, 1.845, 7.455], [9.078, 1.033, 9.69], [7.314, 10.04, 10.707], [8.902, 1.317, 12.18], [8.823, 1.121, 23.51], [0.656, 6.346, 19.024], [6.587, 7.194, 16.699], [1.626, 7.967, 17.904], [1.668, -0.216, 15.238], [8.793, 2.872, 21.555], [4.814, 9.221, 9.784], [8.198, 6.323, 16.062], [1.139, 8.107, 23.583], [3.419, 8.629, 16.202], [9.585, 2.874, 18.269], [8.974, 5.865, 18.95], [4.948, 4.61, 22.04], [8.827, 8.114, 23.519], [8.79, 9.861, 21.563], [1.638, 1.523, 17.779], [6.068, 2.863, 21.743], [3.578, 1.114, 23.522], [8.796, 6.372, 21.554], [2.916, 3.188, 19.038], [0.823, 6.366, 21.754], [4.17, 4.786, 18.404], [5.566, 4.022, 14.897], [5.096, 8.165, 19.966], [3.579, 8.105, 23.51], [7.537, 6.363, 23.136], [5.414, 4.922, 19.909], [10.203, 4.618, 22.041], [0.229, 9.842, 17.227], [5.232, 6.599, 14.953], [7.532, 2.867, 23.136], [3.544, 6.343, 21.562], [7.099, 6.286, 19.701], [0.824, 9.8, 19.155], [10.203, 8.113, 22.053], [3.538, 9.866, 21.565], [3.539, 2.854, 21.556], [3.577, 4.601, 23.516], [10.204, 1.115, 22.048], [1.137, 1.116, 23.578], [1.134, 4.615, 23.574], [7.535, 9.865, 23.144], [3.67, 8.096, 18.471], [7.668, 0.723, 18.695], [0.816, 2.865, 21.757], [2.288, 9.861, 23.153], [6.388, 8.111, 23.567], [0.817, 9.862, 21.77], [8.597, 4.8, 17.27], [5.916, 2.39, 15.885], [6.382, 4.614, 23.565], [7.211, 7.978, 18.566], [8.824, 4.622, 23.507], [0.921, 2.777, 19.382], [3.731, 1.37, 18.283], [3.469, 5.031, 16.219], [5.02, 0.97, 19.785], [2.287, 6.357, 23.147], [6.276, 9.892, 19.394], [7.446, 2.882, 17.045], [4.947, 1.115, 22.046], [10.544, 8.096, 19.893], [6.385, 1.12, 23.569], [10.636, 1.014, 19.938], [2.763, 10.019, 18.944], [4.955, 8.109, 22.043], [0.5, 1.168, 16.081], [6.063, 9.864, 21.759], [9.434, 3.934, 15.487], [2.287, 2.861, 23.144], [6.069, 6.359, 21.745], [6.755, 5.347, 17.9], [4.332, 5.209, 14.84], [6.546, 7.919, 11.882], [4.722, 9.673, 15.64], [1.264, 2.484, 12.229], [3.202, 4.476, 13.486], [4.846, 0.764, 11.501], [4.801, 2.993, 17.421], [0.568, 7.734, 12.731], [1.437, 8.836, 16.229], [3.739, 1.916, 13.522], [4.812, 6.733, 17.621], [2.709, 6.089, 18.989], [0.452, 4.592, 19.946], [10.304, 1.528, 14.204], [6.269, 8.997, 15.723], [4.641, 10.052, 13.978], [5.137, 0.902, 13.306], [0.656, 7.766, 15.382], [0.724, 5.394, 14.026], [5.056, 9.662, 17.867], [7.796, 2.248, 13.234], [3.815, 9.877, 10.775], [0.469, 4.519, 15.559], [9.053, 1.028, 16.465], [2.969, 3.043, 12.639]]}, "run_times": ["melt and quench of 2 cells with the learned potential PET-MAD, 64 runs (169 atoms): 3,076 to 5,686 s each on 4 vCPUs (AMD EPYC, Intel Xeon).", "r²SCAN relaxation, 127 runs (169 atoms): 107 to 1,197 s each on 16 vCPUs (AMD EPYC, Intel Xeon).", "HSE06 single point, 4 runs (169 atoms): 589 to 665 s each on 16 vCPUs (AMD EPYC)."]}